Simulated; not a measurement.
{"formula": "Sc2Ni4GaGe3", "space_group": "P-4m2", "property": "relaxed structure and formation energy", "method": {"name": "r²SCAN", "program": "dft", "known_error": "On magnetic metals in our tests, it missed measured formation enthalpies by 0.08 eV per atom and volumes by 2% on average. Its competing phases and elements may have used any of our builds. Put on one zero, their energies agreed within 0.13 meV per atom in nine of ten, but about one magnetic run in fifty ended in another state."}, "notes": ["A learned potential took the relaxation's first steps, and DFT finished it. No distortion of lower symmetry was looked for, except any that an order of spins or orbitals brings, so the crystal may be unstable against one.", "The hull is built from a list of measured and predicted phases of these elements, in the same method. Most of those were relaxed by a learned potential and then loosely by DFT, which in a few left the potential's cell as it was.", "In our tests the cohesive energies of 22 transition metals missed by 0.4 eV per atom on average, and a compound carries its elements' errors in proportion.", "The states at the Fermi level are averaged over about 0.1 eV.", "A label such as Ni1 counts that element's sites, in the structure's order.", "Our list of phases has no other structure of this formula, so none was compared."], "caution": "Some of these results are doubtful; see the notes after them.", "structure": {"cell": {"a": 3.843, "c": 9.965}, "sites": [["Sc", "2g", 0, 0.5, 0.2502], ["Ni", "1a", 0, 0, 0], ["Ni", "1b", 0.5, 0.5, 0], ["Ni", "2g", 0, 0.5, 0.6382], ["Ga", "1c", 0.5, 0.5, 0.5], ["Ge", "1d", 0, 0, 0.5], ["Ge", "2g", 0, 0.5, 0.8637]], "relaxed_in": "r²SCAN", "before_relaxation": {"source": "a calculated one from the Alexandria database", "space_group": "P-4m2", "cell": {"a": 3.925, "c": 9.854}, "sites": [["Sc", "2g", 0, 0.5, 0.2488], ["Ni", "1a", 0, 0, 0], ["Ni", "1b", 0.5, 0.5, 0], ["Ni", "2g", 0, 0.5, 0.637], ["Ga", "1c", 0.5, 0.5, 0.5], ["Ge", "1d", 0, 0, 0.5], ["Ge", "2g", 0, 0.5, 0.8667]]}}, "values": {"formation_energy_eV_per_atom": -0.609, "energy_above_hull_meV_per_atom": 51, "cohesive_energy_eV_per_atom": 4.72, "band_gap_eV": 0.0, "states_at_fermi_level_per_eV_per_atom": 0.55, "unenhanced_sommerfeld_coefficient_mJ_per_K2_per_mol_of_atoms": 1.3, "density_g_per_cm3": 6.91, "volume_Å3_per_atom": 14.72, "magnetic_order": "ferromagnetic", "kind_of_order_is_decided_in_this_method": false, "net_moment_μB_per_formula_unit": 0.8, "dimensions_of_bonding": 3, "is_polar": false, "nearest_neighbours_Å": {"Ni–Ge": 2.25, "Ni–Ga": 2.36, "Sc–Ni": 2.94}, "neighbours": {"Sc": "8 Ni (4 at 2.94 and 4 at 3.15 Å), 6 Ge (4 at 2.94 and 2 at 3.14 Å) and 2 Ga at 3.14 Å", "Ni1 and Ni2": "4 Ge at 2.35 Å, 4 Ni at 2.72 Å and 4 Sc at 3.15 Å [distorted cuboctahedron]", "Ni3": "3 Ge (1 at 2.25 and 2 at 2.36 Å), 2 Ga at 2.36 Å and 4 Sc at 2.94 Å", "Ga": "4 Ni at 2.36 Å, 4 Ge at 2.72 Å and 4 Sc at 3.14 Å [distorted cuboctahedron]", "Ge1": "4 Ni at 2.36 Å, 4 Ga at 2.72 Å and 4 Sc at 3.14 Å [distorted cuboctahedron]", "Ge2": "5 Ni (1 at 2.25 and 4 at 2.35 Å) and 4 Sc at 2.94 Å"}, "shortest_distances_of_other_pairs_Å": {"Ge–Ge": 3.84, "Sc–Sc": 3.84, "Ga–Ga": 3.84}, "lowest_mixture_of_other_formulas": [{"formula": "Sc3Ni4Ge4", "space_group": "Immm", "share_of_atoms": 0.681, "formation_energy_eV_per_atom": -0.764, "structure_is_from": "the Materials Project"}, {"formula": "Ni2Ga3", "space_group": "P-3m1", "share_of_atoms": 0.167, "formation_energy_eV_per_atom": -0.426, "structure_is_from": "the Materials Project"}, {"formula": "Sc2Ni12Ge7", "space_group": "P-6", "share_of_atoms": 0.1, "formation_energy_eV_per_atom": -0.451, "structure_is_from": "Alexandria"}, {"formula": "ScNi6Ge4", "space_group": "P-6m2", "share_of_atoms": 0.052, "formation_energy_eV_per_atom": -0.443, "structure_is_from": "OQMD"}], "energy_above_that_mixture_meV_per_atom": 51}, "notes_on_the_results": {"notes": ["Another state ties with parallel spins, which are shown by convention.", "The formation energy is relative to hcp Sc (ferromagnetic in r²SCAN, unlike the real metal; the moments lower that metal by about 40 meV per Sc atom), ferromagnetic fcc Ni, α-Ga and diamond Ge.", "The magnetic order is undecided, since the lowest states are too close to rank with confidence. DFT often gives a metal weak moments that the real one lacks, so this one's may not be real."]}, "run_times": {"relaxation_and_ground_state": ["The learned potential PET-OMat, first guess at the structure, which DFT may not use (10 atoms): 8 s on 4 vCPUs (AMD EPYC).", "r²SCAN single point, 4 runs (10 atoms): from 17 s (256 k-points, light settings) to 95 s (588 k-points, spin-polarised) on 4 vCPUs (Intel Xeon), summing to 2.8 min.", "r²SCAN single point, 7 runs (spin-polarised): from 13 s (10 atoms, 784 k-points) to 81 s (40 atoms, 196 k-points) on 16 vCPUs, summing to 3.7 min.", "r²SCAN relaxation (10 atoms, 256 k-points, spin-polarised, 5 steps): 48 s on 16 vCPUs (Intel Xeon).", "r²SCAN single point (10 atoms, 256 k-points, spin-polarised, light settings): 3.5 min on 4 vCPUs (Intel Xeon).", "r²SCAN single point, 4 runs (20 atoms, 128 k-points, spin-polarised, light settings): 54 s to 2.6 min each on 16 vCPUs, summing to 5.4 min.", "r²SCAN single point with band energies (10 atoms, 784 k-points, bands at 160 k-points, spin-polarised): 19 s on 16 vCPUs (AMD EPYC).", "Together these used 3.2 vCPU-hours."]}}